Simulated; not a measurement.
{"formula": "CoTc2O8", "space_group": "P-3m1", "property": "magnetocrystalline anisotropy and orbital moments", "method": {"name": "r²SCAN with spin–orbit coupling, by second variation with a local stand-in for r²SCAN's exchange–correlation kernel in the spins' response", "program": "dft", "known_error": "On insulators with first-row d³ or high-spin d⁵ ions in our tests, it missed the measured anisotropy by up to 0.35 meV per magnetic atom."}, "notes": ["These values belong to the calculated collinear order, which may well not be the real one, and another order would have others.", "The finest k-mesh has 2,688 points, with 99 empty bands and a smearing of 0.1 eV.", "An element's sites are numbered as they come in the structure.", "The remaining notes are on the crystal's structure and ground state.", "In our tests on oxides, the gap in r²SCAN with a U missed measured ones by 0.5 eV on average, and was about as often too wide as too narrow.", "r²SCAN+U+rVV10 can choose the wrong magnetic order, or give one to a crystal that really has none."], "caution": "Some of these results are doubtful; see the notes after them.", "structure": {"cell": {"a": 5.711, "c": 5.859}, "sites": [["Co", "1a", 0, 0, 0], ["Tc", "2d", "1/3", "2/3", 0.2927], ["O", "2d", "1/3", "2/3", 0.5813], ["O", "6i", 0.1692, 0.8308, 0.1964]], "relaxed_in": "r²SCAN+U+rVV10 (U = 2.3 eV on Co)", "starting_structure": "a guess, made by putting other elements into another crystal's structure, and relaxing or resizing it with learned potentials"}, "values": {"anisotropy_constant_MJ_per_m3": null}, "ground_state": {"method": "r²SCAN+U+rVV10", "program": "dft", "energy_above_hull_meV_per_atom": 0, "magnetic_order": "ferromagnetic", "kind_of_order_is_decided_in_this_method": false}, "notes_on_the_results": {"notes": ["None of the figures below is given as a value, since r²SCAN loses the gap that the crystal has in its ground state.", "Spin–orbit coupling is added to the collinear state by second variation. In r²SCAN the spin moments within atomic spheres are Co 2.62, O2 0.05 μB. This calculation leaves out the U, so its moments and gap differ from the ground state's. The net spin moment gives μ₀M = 0.21 T.", "The easy axis comes out as c. Spins at right angles to it, along a, cost 1.79 meV per magnetic atom more, so K = 1.74 MJ/m³, to within about 0.07 from the k-points and their smearing.", "Orbital moments within atomic spheres, in second variation, with the spins along c and then along a, and positive where parallel to the atom's spin: Co 0.201 and 0.102 μB.", "The remaining notes are on the crystal's structure and ground state.", "The magnetic order is undecided, since the lowest states are too close to rank with confidence.", "The gap depends on the order: in r²SCAN+U+rVV10 and on the same k-points, another state, with opposed spins and no net moment, has a gap that is 0.06 eV wider."]}, "run_times": {"this_property": ["r²SCAN single point with force-theorem magnetic anisotropy (11 atoms, 4×4×4 k-mesh, spin-polarised): 27 s on 4 vCPUs (Intel Xeon).", "r²SCAN single point with force-theorem magnetic anisotropy, 2 runs (11 atoms, 336 k-points, spin-polarised): 35 s and 2.1 min (2,688-point k-mesh for the non-self-consistent bands) on 16 vCPUs (Intel Xeon).", "pymatgen, Ewald sums of magnetic dipoles: 1 s on 4 vCPUs (AMD EPYC).", "Together these used 45 vCPU-minutes."]}}